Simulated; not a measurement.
{"formula": "Ba2ZnGa5", "space_group": "Cmcm", "property": "Bader charges", "method": {"name": "r²SCAN, with Bader's analysis of the density", "program": "our DFT code", "known_error": "In our tests on over 100 crystals, our DFT code's and VASP's mean charges of an element differed by 0.01 e in the median, and by about 0.3 e at most, in perchlorates, where our DFT code's match a calculation with all the electrons."}, "notes": ["Sites are numbered by element in the order of the structure's list, and are given only where an element's atoms differ by 0.05 e or more.", "A Bader charge is not an oxidation state: in a salt it's usually smaller, and in an alloy it also counts how the atoms share the space.", "Our own script averages the atoms' charges, and gives any maximum of the density on a bond between two like atoms of a non-metal or metalloid to those atoms.", "Electrons between the atoms, as in an electride, count as an atom's unless the density has a maximum there."], "values": {"mean_charges_e": {"Ba": 1.22, "Zn": -0.39, "Ga": -0.41}, "charges_of_unlike_sites_e": {"Ba1": 1.2, "Ba2": 1.25, "Ga1": -0.37, "Ga2": -0.35, "Ga3": -0.49}, "mean_basin_volumes_Å3": {"Ba": 28.0, "Zn": 25.7, "Ga": 24.3}}, "structure": {"cell": {"a": 4.389, "b": 20.213, "c": 9.163}, "sites": [["Ba", "4a", 0, 0, 0], ["Ba", "4c", 0, 0.2177, 0.25], ["Zn", "4c", 0, 0.5714, 0.25], ["Ga", "4c", 0, 0.4248, 0.25], ["Ga", "8f", 0, 0.1637, 0.6142], ["Ga", "8f", 0, 0.3667, 0.5091]], "relaxed_in": "r²SCAN", "starting_structure": "a calculated one from the Alexandria database"}, "ground_state": {"method": "r²SCAN", "program": "our DFT code", "energy_above_hull_meV_per_atom": 59, "magnetic_order": "none"}, "run_times": {"this_property": ["Our DFT code, r²SCAN single point with Bader charges (16 atoms, 240 k-points): 24 s on 16 vCPUs (AMD EPYC)."]}}